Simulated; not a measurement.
{"formula": "Sc3HfNi8", "space_group": "R3m", "property": "optical response and colour of a metal", "method": {"name": "r²SCAN", "program": "dft", "known_error": "In our tests on 21 metals, its reflectance near 633 nm missed the measured one by 4 percentage points in the median, but by 19 to 28 in copper, TiN and AuAl₂, and in an earlier test by 38 in VN."}, "notes": ["The spectrum is that of independent particles, without local fields or spin–orbit coupling. The free electrons' damping isn't calculated, but taken as 0.1 eV. The transitions between bands are smeared by 0.1 eV, and their lifetimes, which would smooth peaks and dips, are left out.", "A reflectance is a flat surface's at normal incidence, and the colour is that of its mirror reflection in daylight. They and ε are means over polarisations. The film is free-standing and has that mean ε, and the sunlight is AM1.5G. The sphere is far smaller than the wavelength, and a value for a range is a mean over photon energy.", "The lowest plasmon is taken as the first energy at which ε₁ rises through zero with an ε₂ under 2, or under 5 if that zero is sharp. The strongest peak of energy loss can lie far higher. Over 8 eV ε₁ often grazes zero, so the plasmon can be many eV wide, and another zero could have counted. Its energy hasn't been tested against measurement."], "values": {"unscreened_plasma_energy_of_free_electrons_eV": 2.9, "least_unscreened_plasma_energy_over_polarisations_eV": 2.6, "polarisation_of_plasmon_and_onset": "across c", "lowest_plasmon_eV": 9.96, "interband_onset_eV": null, "reflectance_percent": {"450 nm": 56, "550 nm": 63, "633 nm": 73, "650 nm": 75}, "permittivity_at_633_nm": {"ε1": -18, "ε2": 21}, "interband_ε2": {"0.5 eV": 92, "0.75 eV": 69, "1 eV": 37, "1.25 eV": 41, "1.5 eV": 53, "2 eV": 19, "3 eV": 12, "5 eV": 7.8}, "plasmonic_quality_−ε1/ε2_at_633_nm": 0.86, "colour_CIELAB": {"L*": 84, "a*": 3, "b*": 7, "C*": 7}, "sunlight_absorbed_by_an_opaque_piece_percent": 34, "daylight_through_a_10_nm_film_percent": 22, "width_of_hyperbolic_range_eV": 0.0, "absorption_of_a_small_sphere_in_water_um2_per_um3": {"400 to 700 nm": 16, "700 to 1350 nm": 3.0}, "mean_interband_ε2_from_800_to_2500_nm": 56}, "structure": {"cell": {"a": 4.844, "c": 23.727}, "sites": [["Sc", "3a", 0, 0, 0], ["Sc", "3a", 0, 0, 0.1247], ["Sc", "3a", 0, 0, 0.4964], ["Hf", "3a", 0, 0, 0.6218], ["Ni", "3a", 0, 0, 0.3108], ["Ni", "3a", 0, 0, 0.8106], ["Ni", "9b", 0.1656, 0.8344, 0.8948], ["Ni", "9b", 0.1675, 0.8325, 0.3933]], "relaxed_in": "r²SCAN", "starting_structure": "a calculated one from the Alexandria database"}, "ground_state": {"method": "r²SCAN", "program": "dft", "energy_above_hull_meV_per_atom": 11, "magnetic_order": "none"}, "notes_on_the_results": {"notes": ["The free electrons' plasma energy is 2.90 eV (3.0 across c and 2.6 along c). The plasmon is given for light polarised across c, where the crystal conducts best. That polarisation's ε₁ first rises through zero at 0.41 eV, but with an ε₂ of 95 that is too damped to count as a plasmon. The lowest zero that is sharp, or has little loss, is the plasmon at 9.96 eV.", "Up to 8 eV, the mean ε₂ of the transitions between bands has a local peak of 53 at 1.5 eV. For light polarised across c, the ε₂ of the transitions between bands is already over 1 at 0.3 eV, the lowest energy that is looked at, so no onset is given. A clear window, in which it stays under 1 just above the plasmon, is looked for only where the plasmon lies under 5 eV.", "The absorption of a small sphere of it in water has no strong, clear peak between 0.5 and 5 eV, but rises to 69 μm² per μm³ by 5 eV. The sphere's plasmon needs ε₁ near −3.5 and a small ε₂."]}, "run_times": {"this_property": ["r²SCAN single point with independent-particle optics (12 atoms, 392 k-points, 213 bands, k·p interpolation between the k-points): 4.1 min on 4 vCPUs (AMD EPYC)."]}}